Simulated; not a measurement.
{"formula": "NbPd2Au6", "space_group": "C2/m", "property": "Mössbauer parameters", "of": {"nucleus": "197Au"}, "method": {"name": "r²SCAN", "program": "dft", "known_error": "Those of linear gold(I) were 11 to 38% too small, and those of square-planar gold(III) up to 1.9 mm/s off, most of all where the measured one is near zero."}, "notes": ["Spin–orbit coupling is left out, which can move the gradients at and beside Au. In our tests it moved some heavy elements' by next to nothing, and Bi's in Bi₂Se₃ by over half."], "values": {"sites": {"Au1": {"isomer_shift_mm_per_s": null, "quadrupole_splitting_mm_per_s": 0.68, "Vzz_1e21_V_per_m2": 6.25, "asymmetry": 0.39, "Vzz_axis": "along its bonds to Au and Nb"}, "Au2": {"isomer_shift_mm_per_s": null, "quadrupole_splitting_mm_per_s": 0.45, "Vzz_1e21_V_per_m2": 3.92, "asymmetry": 0.75, "Vzz_axis": "along its bonds to Nb and Pd"}, "Au3": {"isomer_shift_mm_per_s": null, "quadrupole_splitting_mm_per_s": -1.13, "Vzz_1e21_V_per_m2": -9.75, "asymmetry": 0.77, "Vzz_axis": "at 41° to its shortest bond (to Pd)"}}}, "structure": {"cell": {"a": 12.53, "b": 3.948, "c": 6.496, "beta": 108.91}, "sites": [["Nb", "2a", 0, 0, 0], ["Pd", "4i", 0.4496, 0, 0.6768], ["Au", "4i", 0.1089, 0, 0.6725], ["Au", "4i", 0.2183, 0, 0.3355], ["Au", "4i", 0.3383, 0, 0.9935]], "relaxed_in": "r²SCAN", "starting_structure": "a calculated one from the Alexandria database"}, "ground_state": {"method": "r²SCAN", "program": "dft", "energy_above_hull_meV_per_atom": 49, "magnetic_order": "none"}, "notes_on_the_results": {"notes": ["The parameters are for atoms at rest. Velocities are for the γ ray of 77.3 keV. The splitting has the sign of eQVzz, for the ground level's tabulated quadrupole moment Q of +547 mb (Stone, IAEA, INDC(NDS)-0833, 2021). A site's number counts its element's sites in the structure's order.", "At Au1 the isomer shift comes out as +0.61 mm/s.", "At Au2 the isomer shift comes out as +0.58 mm/s.", "At Au3 the isomer shift comes out as +1.61 mm/s.", "By Löwdin's projections in the DFT code, Au1's d orbitals hold 9.72 electrons, and dxy + dx²−y² − (dxz + dyz)/2 − dz² is +0.06, with z along the axis of Vzz; Au2's d orbitals hold 9.71 electrons, and dxy + dx²−y² − (dxz + dyz)/2 − dz² is +0.05, with z along the axis of Vzz; Au3's d orbitals hold 9.66 electrons, and dxy + dx²−y² − (dxz + dyz)/2 − dz² is −0.05, with z along the axis of Vzz. These counts move charge from anions to cations, so they compare only between sites with like neighbours, and to about 0.03 electron. A positive imbalance makes Vzz more positive, but uneven p orbitals, which aren't counted, often outweigh it.", "The isomer shift is against a source in Pt, from the density at the nucleus by a straight line that is fitted to the measured shifts of 12 sites. It misses those by nearly a fifth of their range, so the shift isn't given as a value."]}, "run_times": {"this_property": ["r²SCAN single point with electric field gradients (9 atoms, 3,087 k-points): 46 s on 16 vCPUs (Intel Xeon).", "r²SCAN single point with electric field gradients on a coarser k-mesh as a check (9 atoms, 1,280 k-points): 2.0 min on 4 vCPUs (Intel Xeon).", "r²SCAN single point (9 atoms, 640 k-points): 19 s on 16 vCPUs (AMD EPYC).", "Together these used 25 vCPU-minutes."]}}